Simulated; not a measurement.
{"series": "On CoCl₂(10-14), one Co atom takes one C₂H₅ after another", "what_changes": "their number", "about": "These values are gathered from the members' own records, and the series may have further members that aren't given here. A pair of members is compared in the methods that have both. The methods disagree on it if two put it in opposite orders, each by more than any stated margin, and it's otherwise too close to tell if one is within that margin. Signs are counted likewise. A percentage is null where the mean size is within the margin. Agreement between methods doesn't show that they're right.", "quantities": [{"quantity": "the energy to take up the last ligand from its acid, in eV", "methods_and_checks": ["A model of a step in thermal atomic layer etching. Materials and reagents are varied systematically, so this pair needn't be a known or workable etch. Each value is the energy of its equation's right side less the left, so a large positive one is a very unfavourable step. What isn't in square brackets is a gas. Each gas is the one written molecule, though some would condense or form dimers, as those of Al and Ga do strongly. Plane-wave PAW DFT, with no zero-point terms. Learned potentials proposed the structures, r²SCAN+rVV10 converged them, and any other method is a single point on those. RPBE has no dispersion term, so can put a state that dispersion binds, as it does a large adsorbed molecule, far too high. This sort missed our check against the temperatures at which chlorosilanes and TiCl₄ begin to etch fluoride powders, which tests only an order. Over 17 cases, the energy of an atom's whole removal from one flat face in r²SCAN+rVV10 put 28 of 38 like pairs (74%) in the measured order, where the mark was 75% and chance gives 50%. Those cases rest on seven slabs, and no other ligand or sort of surface was tested. With two or more ligands on the atom, one search alone can miss a far lower form. "], "members": [{"member": "1", "note": "[surface] + C₂H₆ → [Co with 1 C₂H₅] + HCl. In r²SCAN+rVV10 another spin of the surface lies within 0.3 eV, which the other methods didn't calculate and may prefer. In the surface with 1 C₂H₅ on its Co atom and 1 Cl fewer, the gap has all but closed in r²SCAN+rVV10, and the methods can differ much over that. HSE06-D3(BJ) is less sure here. Its own record lists a doubt.", "r²SCAN+rVV10": 2.43, "HSE06-D3(BJ)": 3.27, "rev-vdW-DF2": 1.35, "RPBE": 1.76}, {"member": "2", "note": "[Co with 1 C₂H₅] + C₂H₆ → [Co with 2 C₂H₅] + HCl. In r²SCAN+rVV10 another spin of the surface lies within 0.3 eV, which the other methods didn't calculate and may prefer. In the surface with 1 C₂H₅ on its Co atom and 1 Cl fewer, the gap has all but closed in r²SCAN+rVV10, and the methods can differ much over that. In the surface with 2 C₂H₅ on its Co atom and 2 Cl fewer, the gap has all but closed in r²SCAN+rVV10, and the methods can differ much over that. HSE06-D3(BJ) is less sure here. Its own record lists a doubt.", "r²SCAN+rVV10": 1.81, "HSE06-D3(BJ)": 2.1, "rev-vdW-DF2": 1.59, "RPBE": 1.82}], "agreement": {"margin": 0.03, "all methods but RPBE": {"on_each_member's_sign": {"agree": 2, "disagree": 0}, "on_each_pair's_order": {"agree": 0, "disagree": 1}}, "all methods": {"on_each_member's_sign": {"agree": 2, "disagree": 0}, "on_each_pair's_order": {"agree": 0, "disagree": 1}}, "HSE06-D3(BJ) against r²SCAN+rVV10": {"on_each_member's_sign": {"agree": 2, "disagree": 0}, "on_each_pair's_order": {"agree": 1, "disagree": 0}, "mean_difference": 0.565, "mean_absolute_difference_as_percent_of_the_mean_size": 26.7, "mean_absolute_difference_in_changes_between_members_as_percent_of_their_mean_size": 88.7}, "rev-vdW-DF2 against r²SCAN+rVV10": {"on_each_member's_sign": {"agree": 2, "disagree": 0}, "on_each_pair's_order": {"agree": 0, "disagree": 1}, "mean_difference": -0.65, "mean_absolute_difference_as_percent_of_the_mean_size": 30.7, "mean_absolute_difference_in_changes_between_members_as_percent_of_their_mean_size": 138.7}, "RPBE against r²SCAN+rVV10": {"on_each_member's_sign": {"agree": 2, "disagree": 0}, "on_each_pair's_order": {"agree": 0, "disagree": 1}, "mean_difference": -0.33, "mean_absolute_difference_as_percent_of_the_mean_size": 16.0, "mean_absolute_difference_in_changes_between_members_as_percent_of_their_mean_size": 109.7}}}, {"quantity": "the energy for the atom to leave with its ligands, in eV", "methods_and_checks": ["A model of a step in thermal atomic layer etching. Materials and reagents are varied systematically, so this pair needn't be a known or workable etch. Each value is the energy of its equation's right side less the left, so a large positive one is a very unfavourable step. What isn't in square brackets is a gas. Each gas is the one written molecule, though some would condense or form dimers, as those of Al and Ga do strongly. Plane-wave PAW DFT, with no zero-point terms. Learned potentials proposed the structures, r²SCAN+rVV10 converged them, and any other method is a single point on those. RPBE has no dispersion term, so can put a state that dispersion binds, as it does a large adsorbed molecule, far too high. This sort missed our check against the temperatures at which chlorosilanes and TiCl₄ begin to etch fluoride powders, which tests only an order. Over 17 cases, the energy of an atom's whole removal from one flat face in r²SCAN+rVV10 put 28 of 38 like pairs (74%) in the measured order, where the mark was 75% and chance gives 50%. Those cases rest on seven slabs, and no other ligand or sort of surface was tested. With two or more ligands on the atom, one search alone can miss a far lower form. "], "members": [{"member": "1", "note": "[Co with 1 C₂H₅] → [vacancy] + CoCl(C₂H₅). In r²SCAN+rVV10 another spin of the surface lies within 0.3 eV, which the other methods didn't calculate and may prefer. In the surface with 1 C₂H₅ on its Co atom and 1 Cl fewer, the gap has all but closed in r²SCAN+rVV10, and the methods can differ much over that. In r²SCAN+rVV10 another spin of CoCl(C₂H₅) lies within 0.3 eV, which the other methods didn't calculate and may prefer. HSE06-D3(BJ) is less sure here. Its own record lists a doubt.", "r²SCAN+rVV10": 2.38, "HSE06-D3(BJ)": 1.73, "rev-vdW-DF2": 2.63, "RPBE": 0.99}, {"member": "2", "note": "[Co with 2 C₂H₅] → [vacancy] + Co(C₂H₅)₂. In the surface with 2 C₂H₅ on its Co atom and 2 Cl fewer, the gap has all but closed in r²SCAN+rVV10, and the methods can differ much over that. In r²SCAN+rVV10 another spin of Co(C₂H₅)₂ lies within 0.3 eV, which the other methods didn't calculate and may prefer. HSE06-D3(BJ) is less sure here. Its own record lists a doubt.", "r²SCAN+rVV10": 2.41, "HSE06-D3(BJ)": 1.9, "rev-vdW-DF2": 2.4, "RPBE": 0.88}], "agreement": {"margin": 0.03, "all methods but RPBE": {"on_each_member's_sign": {"agree": 2, "disagree": 0}, "on_each_pair's_order": {"agree": 0, "disagree": 1}}, "all methods": {"on_each_member's_sign": {"agree": 2, "disagree": 0}, "on_each_pair's_order": {"agree": 0, "disagree": 1}}, "HSE06-D3(BJ) against r²SCAN+rVV10": {"on_each_member's_sign": {"agree": 2, "disagree": 0}, "on_each_pair's_order": {"agree": 0, "disagree": 0, "too_close_to_tell": 1}, "mean_difference": -0.58, "mean_absolute_difference_as_percent_of_the_mean_size": 24.2, "mean_absolute_difference_in_changes_between_members_as_percent_of_their_mean_size": 466.7}, "rev-vdW-DF2 against r²SCAN+rVV10": {"on_each_member's_sign": {"agree": 2, "disagree": 0}, "on_each_pair's_order": {"agree": 0, "disagree": 0, "too_close_to_tell": 1}, "mean_difference": 0.12, "mean_absolute_difference_as_percent_of_the_mean_size": 5.4, "mean_absolute_difference_in_changes_between_members_as_percent_of_their_mean_size": 866.7}, "RPBE against r²SCAN+rVV10": {"on_each_member's_sign": {"agree": 2, "disagree": 0}, "on_each_pair's_order": {"agree": 0, "disagree": 0, "too_close_to_tell": 1}, "mean_difference": -1.46, "mean_absolute_difference_as_percent_of_the_mean_size": 61.0, "mean_absolute_difference_in_changes_between_members_as_percent_of_their_mean_size": 466.7}}}, {"quantity": "the energy of the whole removal from this site, in eV", "methods_and_checks": ["A model of a step in thermal atomic layer etching. Materials and reagents are varied systematically, so this pair needn't be a known or workable etch. Each value is the energy of its equation's right side less the left, so a large positive one is a very unfavourable step. What isn't in square brackets is a gas. Each gas is the one written molecule, though some would condense or form dimers, as those of Al and Ga do strongly. Plane-wave PAW DFT, with no zero-point terms. Learned potentials proposed the structures, r²SCAN+rVV10 converged them, and any other method is a single point on those. RPBE has no dispersion term, so can put a state that dispersion binds, as it does a large adsorbed molecule, far too high. This sort missed our check against the temperatures at which chlorosilanes and TiCl₄ begin to etch fluoride powders, which tests only an order. Over 17 cases, the energy of an atom's whole removal from one flat face in r²SCAN+rVV10 put 28 of 38 like pairs (74%) in the measured order, where the mark was 75% and chance gives 50%. Those cases rest on seven slabs, and no other ligand or sort of surface was tested. With two or more ligands on the atom, one search alone can miss a far lower form. "], "members": [{"member": "1", "note": "[surface] + C₂H₆ → [vacancy] + CoCl(C₂H₅) + HCl. In r²SCAN+rVV10 another spin of CoCl(C₂H₅) lies within 0.3 eV, which the other methods didn't calculate and may prefer. HSE06-D3(BJ) is less sure here. Its own record lists a doubt.", "r²SCAN+rVV10": 4.8, "HSE06-D3(BJ)": 5.0, "rev-vdW-DF2": 3.98, "RPBE": 2.75, "ωB97M-V": 5.13}, {"member": "2", "note": "[surface] + 2 C₂H₆ → [vacancy] + Co(C₂H₅)₂ + 2 HCl. In r²SCAN+rVV10 another spin of Co(C₂H₅)₂ lies within 0.3 eV, which the other methods didn't calculate and may prefer. The Co ion's spin changes, on which methods differ much. HSE06-D3(BJ) is less sure here. Its own record lists a doubt.", "r²SCAN+rVV10": 6.64, "HSE06-D3(BJ)": 7.27, "rev-vdW-DF2": 5.34, "RPBE": 4.46, "ωB97M-V": 7.41}], "agreement": {"margin": 0.03, "all methods but RPBE": {"on_each_member's_sign": {"agree": 2, "disagree": 0}, "on_each_pair's_order": {"agree": 1, "disagree": 0}}, "all methods": {"on_each_member's_sign": {"agree": 2, "disagree": 0}, "on_each_pair's_order": {"agree": 1, "disagree": 0}}, "HSE06-D3(BJ) against r²SCAN+rVV10": {"on_each_member's_sign": {"agree": 2, "disagree": 0}, "on_each_pair's_order": {"agree": 1, "disagree": 0}, "mean_difference": 0.415, "mean_absolute_difference_as_percent_of_the_mean_size": 7.3, "mean_absolute_difference_in_changes_between_members_as_percent_of_their_mean_size": 23.4}, "rev-vdW-DF2 against r²SCAN+rVV10": {"on_each_member's_sign": {"agree": 2, "disagree": 0}, "on_each_pair's_order": {"agree": 1, "disagree": 0}, "mean_difference": -1.06, "mean_absolute_difference_as_percent_of_the_mean_size": 18.5, "mean_absolute_difference_in_changes_between_members_as_percent_of_their_mean_size": 26.1}, "ωB97M-V against r²SCAN+rVV10": {"on_each_member's_sign": {"agree": 2, "disagree": 0}, "on_each_pair's_order": {"agree": 1, "disagree": 0}, "mean_difference": 0.55, "mean_absolute_difference_as_percent_of_the_mean_size": 9.6, "mean_absolute_difference_in_changes_between_members_as_percent_of_their_mean_size": 23.9}, "RPBE against r²SCAN+rVV10": {"on_each_member's_sign": {"agree": 2, "disagree": 0}, "on_each_pair's_order": {"agree": 1, "disagree": 0}, "mean_difference": -2.11, "mean_absolute_difference_as_percent_of_the_mean_size": 37.0, "mean_absolute_difference_in_changes_between_members_as_percent_of_their_mean_size": 7.1}}}, {"quantity": "the energy of the whole removal from the bulk crystal, in eV", "methods_and_checks": ["A model of a step in thermal atomic layer etching. Materials and reagents are varied systematically, so this pair needn't be a known or workable etch. Each value is the energy of its equation's right side less the left, so a large positive one is a very unfavourable step. What isn't in square brackets is a gas. Each gas is the one written molecule, though some would condense or form dimers, as those of Al and Ga do strongly. Plane-wave PAW DFT, with no zero-point terms. Learned potentials proposed the structures, r²SCAN+rVV10 converged them, and any other method is a single point on those. RPBE has no dispersion term, so can put a state that dispersion binds, as it does a large adsorbed molecule, far too high. This sort missed our check against the temperatures at which chlorosilanes and TiCl₄ begin to etch fluoride powders, which tests only an order. Over 17 cases, the energy of an atom's whole removal from one flat face in r²SCAN+rVV10 put 28 of 38 like pairs (74%) in the measured order, where the mark was 75% and chance gives 50%. Those cases rest on seven slabs, and no other ligand or sort of surface was tested. With two or more ligands on the atom, one search alone can miss a far lower form. "], "members": [{"member": "1", "note": "[Co's share of the crystal] + C₂H₆ → CoCl(C₂H₅) + HCl. In r²SCAN+rVV10 another spin of CoCl(C₂H₅) lies within 0.3 eV, which the other methods didn't calculate and may prefer. Its own record lists a doubt.", "r²SCAN+rVV10": 4.25, "HSE06-D3(BJ)": 4.33, "rev-vdW-DF2": 3.75, "RPBE": 2.64, "ωB97M-V": 4.4}, {"member": "2", "note": "[Co's share of the crystal] + 2 C₂H₆ → Co(C₂H₅)₂ + 2 HCl. In r²SCAN+rVV10 another spin of Co(C₂H₅)₂ lies within 0.3 eV, which the other methods didn't calculate and may prefer. The Co ion's spin changes, on which methods differ much. Its own record lists a doubt.", "r²SCAN+rVV10": 6.1, "HSE06-D3(BJ)": 6.59, "rev-vdW-DF2": 5.11, "RPBE": 4.36, "ωB97M-V": 6.68}], "agreement": {"margin": 0.03, "all methods but RPBE": {"on_each_member's_sign": {"agree": 2, "disagree": 0}, "on_each_pair's_order": {"agree": 1, "disagree": 0}}, "all methods": {"on_each_member's_sign": {"agree": 2, "disagree": 0}, "on_each_pair's_order": {"agree": 1, "disagree": 0}}, "HSE06-D3(BJ) against r²SCAN+rVV10": {"on_each_member's_sign": {"agree": 2, "disagree": 0}, "on_each_pair's_order": {"agree": 1, "disagree": 0}, "mean_difference": 0.285, "mean_absolute_difference_as_percent_of_the_mean_size": 5.5, "mean_absolute_difference_in_changes_between_members_as_percent_of_their_mean_size": 22.2}, "rev-vdW-DF2 against r²SCAN+rVV10": {"on_each_member's_sign": {"agree": 2, "disagree": 0}, "on_each_pair's_order": {"agree": 1, "disagree": 0}, "mean_difference": -0.745, "mean_absolute_difference_as_percent_of_the_mean_size": 14.4, "mean_absolute_difference_in_changes_between_members_as_percent_of_their_mean_size": 26.5}, "ωB97M-V against r²SCAN+rVV10": {"on_each_member's_sign": {"agree": 2, "disagree": 0}, "on_each_pair's_order": {"agree": 1, "disagree": 0}, "mean_difference": 0.365, "mean_absolute_difference_as_percent_of_the_mean_size": 7.1, "mean_absolute_difference_in_changes_between_members_as_percent_of_their_mean_size": 23.2}, "RPBE against r²SCAN+rVV10": {"on_each_member's_sign": {"agree": 2, "disagree": 0}, "on_each_pair's_order": {"agree": 1, "disagree": 0}, "mean_difference": -1.67, "mean_absolute_difference_as_percent_of_the_mean_size": 32.4, "mean_absolute_difference_in_changes_between_members_as_percent_of_their_mean_size": 7.0}}}]}